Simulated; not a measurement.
{"formula": "NaI3O8", "space_group": "P-4", "property": "Bader charges", "method": {"name": "r²SCAN, with Bader's analysis of the density", "program": "our DFT code", "known_error": "In our tests on over 100 crystals, our DFT code's and VASP's mean charges of an element differed by 0.01 e in the median, and by about 0.3 e at most, in perchlorates, where our DFT code's match a calculation with all the electrons."}, "notes": ["A Bader charge is not an oxidation state: in a salt it's usually smaller, and in an alloy it also counts how the atoms share the space.", "Our own script averages the atoms' charges, and gives any maximum of the density on a bond between two like atoms of a non-metal or metalloid to those atoms.", "The values leave out spin–orbit coupling.", "The remaining notes are on the crystal's structure and ground state.", "The gap in r²SCAN is typically 20 to 30% too narrow, by our tests."], "structure": {"cell": {"a": 8.15, "c": 5.766}, "sites": [["Na", "1a", 0, 0, 0], ["Na", "1c", 0.5, 0.5, 0], ["I", "2g", 0, 0.5, 0.1059], ["I", "4h", 0.23, 0.2482, 0.613], ["O", "4h", 0.0133, 0.2257, 0.6583], ["O", "4h", 0.0891, 0.7343, 0.1412], ["O", "4h", 0.1675, 0.4472, 0.3017], ["O", "4h", 0.2682, 0.4272, 0.7873]], "relaxed_in": "r²SCAN", "starting_structure": "a calculated one from the Materials Project"}, "values": {"mean_charges_e": {"Na": 0.91, "I": 2.72, "O": -1.13}, "mean_basin_volumes_Å3": {"Na": 9.1, "I": 16.2, "O": 16.6}}, "ground_state": {"method": "r²SCAN", "program": "our DFT code", "energy_above_hull_meV_per_atom": 0, "magnetic_order": "none"}, "run_times": {"this_property": ["Our DFT code, r²SCAN single point with Bader charges (24 atoms, 128 k-points): 22 s on 16 vCPUs (AMD EPYC)."]}}